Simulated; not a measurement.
{"formula": "AgCuAl2S4", "space_group": "I-42m", "property": "Seebeck coefficient against doping and temperature", "of": {"carriers": "electrons"}, "method": {"name": "Boltzmann equation at a constant relaxation time, on r²SCAN's bands with spin–orbit coupling", "program": "The DFT code and BoltzTraP2 26.3.1", "known_error": "In our only tests with gaps over 1 eV in r²SCAN, on three oxides and TiCoSb, whose gaps reach 2.2 eV, it fell short of all 14 measured coefficients, typically by a third."}, "notes": ["BoltzTraP2 interpolated the bands from 100 k-points that symmetry leaves distinct, and misses further points near the edges by about 1 meV.", "Each mass is that of one parabolic band with as many electrons and the same conductivity or Seebeck coefficient.", "The values without an axis are for grains of all orientations side by side.", "While one sign of carrier conducts, the coefficient depends on how the relaxation time changes with energy, and not on its length. The second set of values has scattering in proportion to the density of states, which in doped crystals missed measurements by more, nearly always falling short, and sometimes had the wrong sign.", "Doping only moves the Fermi level in the static crystal's bands, which is crude at 10²¹ per cm³. Phonon drag and polarons are left out, and whether the crystal can be so doped or so heated isn't calculated.", "The remaining notes are on the crystal's structure and ground state.", "r²SCAN puts Cu's and Ag's filled d levels too high, so such a compound's gap is typically 0.6 to 1.1 eV too narrow, and can close."], "caution": "Some of these results are doubtful; see the notes after them.", "structure": {"cell": {"a": 5.307, "c": 11.192}, "sites": [["Ag", "2a", 0, 0, 0], ["Cu", "2b", 0, 0, 0.5], ["Al", "4d", 0, 0.5, 0.25], ["S", "8i", 0.2329, 0.2329, 0.3651]], "relaxed_in": "r²SCAN", "starting_structure": "a calculated one from the Alexandria database"}, "values": {"net_doping_per_cm3": [1e+18, 1e+19, 1e+20, 1e+21], "seebeck_coefficient_microvolt_per_K": {"300 K": [-319, -140, -38, null], "600 K": [-410, -219, -75, null], "900 K": [-466, -272, -111, null]}, "seebeck_coefficient_with_scattering_by_density_of_states_microvolt_per_K": {"300 K": [-268, -101, -17, null], "600 K": [-356, -169, -36, null], "900 K": [-408, -215, -56, null]}, "seebeck_coefficient_by_axis_microvolt_per_K": {"a": {"300 K": [-319, -140, -38, null], "600 K": [-409, -219, -74, null], "900 K": [-465, -272, -111, null]}, "c": {"300 K": [-319, -141, -38, null], "600 K": [-410, -220, -76, null], "900 K": [-467, -273, -112, null]}}, "conductivity_over_relaxation_time_1e18_per_ohm_m_s": {"300 K": [0.11, 1.0, 8.8, null], "600 K": [0.1, 1.0, 8.6, null], "900 K": [0.095, 0.94, 8.2, null]}, "conductivity_over_relaxation_time_by_axis_1e18_per_ohm_m_s": {"a": {"300 K": [0.12, 1.2, 9.8, null], "600 K": [0.11, 1.1, 9.5, null], "900 K": [0.11, 1.0, 9.1, null]}, "c": {"300 K": [0.084, 0.82, 7.0, null], "600 K": [0.08, 0.79, 6.9, null], "900 K": [0.075, 0.74, 6.6, null]}}, "fermi_level_above_the_conduction_band_bottom_eV": {"300 K": [-0.03, 0.06, 0.27, null], "600 K": [-0.11, 0.02, 0.26, null], "900 K": [-0.23, -0.03, 0.24, null]}, "conductivity_mass_in_electron_masses": {"300 K": [0.26, 0.27, 0.32, null], "600 K": [0.28, 0.28, 0.33, null], "900 K": [0.3, 0.3, 0.34, null]}, "seebeck_mass_in_electron_masses": {"300 K": [0.25, 0.26, 0.27, null], "600 K": [0.26, 0.26, 0.28, null], "900 K": [0.27, 0.27, 0.29, null]}, "highest_power_factor_over_relaxation_time_1e10_W_per_m_K2_s": {"300 K": 2.1, "600 K": 5.6, "900 K": 14}, "doping_at_that_power_factor_per_cm3": {"300 K": 1e+19, "600 K": 3e+19, "900 K": 4e+20}, "seebeck_coefficient_at_that_power_factor_microvolt_per_K": {"300 K": -133, "600 K": -136, "900 K": -79}, "with_a_coefficient_of_at_least_100_microvolt_per_K": {"highest_power_factor_over_relaxation_time_1e10_W_per_m_K2_s": {"900 K": 10}, "doping_at_that_power_factor_per_cm3": {"900 K": 7e+19}, "seebeck_coefficient_at_that_power_factor_microvolt_per_K": {"900 K": -128}}, "gap_of_these_bands_eV": 1.8}, "ground_state": {"method": "r²SCAN", "program": "dft", "energy_above_hull_meV_per_atom": 39, "magnetic_order": "none"}, "notes_on_the_results": {"notes": ["The bands have a gap of 1.80 eV, against a gap of 1.82 eV without spin–orbit coupling.", "Within 0.3 eV of their bottom, the conduction bands have minima at Γ (one valley).", "A null Seebeck coefficient at one doping is where the Fermi level would lie over 0.5 eV beyond the gap, which wasn't calculated.", "The highest power factor is sought among the dopings of 10¹⁷ to 10²¹ per cm³ that give the coefficient the carriers' own sign, and leave the Fermi level within 0.5 eV of the gap. At 900 K it is still rising at one of those limits. At 900 K its coefficient is under 100 μV/K in size, so the carriers' own conduction of heat would leave a poor thermoelectric."]}, "run_times": {"this_property": ["r²SCAN+SOC single point with band energies, 2 runs (8 atoms, 75 k-points): 11 s (bands at 30 k-points) and 14 s (bands at 79 k-points) on 16 vCPUs (AMD EPYC).", "r²SCAN+SOC single point with band energies (8 atoms, 75 k-points, bands at 19 k-points): 24 s on 4 vCPUs (Intel Xeon).", "BoltzTraP2, band interpolation and Boltzmann transport (8 atoms, 16 bands, 100 irreducible k-points): 7 s on 4 vCPUs (AMD EPYC).", "BoltzTraP2, band interpolation and search for valleys (8 atoms, 16 bands, 100 irreducible k-points): 3 s on 4 vCPUs (AMD EPYC).", "Together these used 8.9 vCPU-minutes."]}}